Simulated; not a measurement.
{"formula": "Mn2Pd6Au", "space_group": "Fmmm", "property": "altermagnetism and spin splitting", "method": {"name": "r²SCAN", "program": "dft", "known_error": "Its classing of a given order agreed with a second analysis for all 137 antiferromagnets in our tests, so it is as sure as the calculated order and structure."}, "notes": ["The values leave out spin–orbit coupling.", "The remaining notes are on the crystal's structure and ground state.", "r²SCAN can give a metal moments that are too large, or that the real one lacks, and can choose the wrong order."], "values": {"is_altermagnet": false, "largest_spin_moment_within_a_sphere_μB": 4.17}, "structure": {"cell": {"a": 4.012, "b": 11.347, "c": 11.969}, "sites": [["Mn", "8i", 0, 0, 0.3363], ["Pd", "8h", 0, 0.3328, 0], ["Pd", "16m", 0, 0.1622, 0.1702], ["Au", "4a", 0, 0, 0]], "relaxed_in": "r²SCAN", "starting_structure": "a calculated one from the Alexandria database"}, "ground_state": {"method": "r²SCAN", "program": "dft", "energy_above_hull_meV_per_atom": 14, "magnetic_order": "antiferromagnetic"}, "notes_on_the_results": {"notes": ["In the calculated order, spins are opposed in all of the Mn–Mn pairs at 2.88 Å and in all at 3.92 Å. The real crystal's pattern can be another.", "It isn't an altermagnet, since an inversion takes one spin's atoms to the other's, which makes the two spins' bands the same at every k-point. None of the orders that were searched is one."]}}